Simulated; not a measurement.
{"formula": "Ba2ZnF6", "space_group": "P2_1/c", "property": "effective masses", "method": {"name": "r²SCAN without spin–orbit coupling or phonons, as the bare bands' conductivity masses, averaged over each edge's carriers at 300 K", "program": "The DFT code and BoltzTraP2 26.3.1", "known_error": "We have no test on bands as narrow as its holes', whose masses depend strongly on the functional, and whose real carriers often hop as small polarons, while in our tests the electrons' masses of 12 semiconductors were 8% off HSE06's."}, "notes": ["A carrier's mass is the harmonic mean over directions.", "The distance to the next band is the least at one k-point, among the states within 0.1 eV of the edge.", "A density-of-states mass gives the effective density of states at 300 K, and can lie under the conductivity mass where a band isn't parabolic.", "Values are capped at 50 mₑ. A heavier mass is only rough, and the interpolation's noise can make it far too light.", "The remaining notes are on the crystal's structure and ground state.", "The gap of a halide in r²SCAN is typically 25 to 35% too narrow, by our tests."], "caution": "The crystal's structure or ground state is in some doubt; see the notes after the results.", "values": {"electron_mass_mₑ": 0.54, "electron_masses_by_direction_mₑ": {"at 18° from [10−1]": 0.52, "across that direction": 0.54}, "electron_density_of_states_mass_mₑ": 0.53, "effective_density_of_conduction_states_at_300_K_per_cm3": 9.7e+18, "conduction_bottom_at": "Γ", "distance_to_the_next_conduction_band_eV": 1.69, "hole_mass_mₑ": 36, "hole_masses_by_direction_mₑ": {"along b": 28, "at 12° from c": 31, "at 12° from the normal to the bc plane": "over 50"}, "hole_density_of_states_mass_mₑ": 18, "effective_density_of_valence_states_at_300_K_per_cm3": 1.9e+21, "valence_top_at": "Γ", "distance_to_the_next_valence_band_eV": 0.0}, "structure": {"cell": {"a": 5.506, "b": 6.912, "c": 9.423, "beta": 121.16}, "sites": [["Ba", "4e", 0.2837, 0.0974, 0.7356], ["Zn", "2a", 0, 0, 0], ["F", "4e", 0.1484, 0.0366, 0.2415], ["F", "4e", 0.1956, 0.7296, 0.057], ["F", "4e", 0.3483, 0.1436, 0.0388]], "relaxed_in": "r²SCAN", "starting_structure": "a calculated one from the Alexandria database"}, "ground_state": {"method": "r²SCAN", "program": "dft", "energy_above_hull_meV_per_atom": 41, "magnetic_order": "none"}, "notes_on_the_results": {"notes": ["Holes, whose edge lies at Γ: 27.9 mₑ along b, 30.7 at 12° from c and 68 at 12° from the normal to the bc plane, with a harmonic mean of 36.1. Their density-of-states mass, with all bands and valleys, is 18.0 mₑ. At the edge's own wavevector, the next band lies 0.13 eV lower. Among the states within 0.1 eV of the edge, that vertical distance falls to zero.", "The remaining notes are on the crystal's structure and ground state.", "The crystal lies 41 meV per atom above another structure of this formula, one built by analogy with a form of Ba₂CuF₆, in space group Cmce.", "Another structure of this formula, one from the Materials Project in space group I4/mmm, lies 36 meV per atom below the crystal."]}, "run_times": {"this_property": ["r²SCAN single point with band energies, 5 runs (18 atoms, 36 k-points): from 6 s (bands at 57 k-points) to 28 s (bands at 320 k-points) on 16 vCPUs, summing to 75 s.", "BoltzTraP2, band interpolation and Boltzmann transport (18 atoms, 5 bands, 255 irreducible k-points): 4 s on 4 vCPUs (Intel Xeon).", "Together these used 20 vCPU-minutes."]}}